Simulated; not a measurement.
{"formula": "CaHfO3", "space_group": "Cmcm", "property": "spin–orbit splittings at the band edges", "method": {"name": "r²SCAN with spin–orbit coupling", "program": "dft", "known_error": "In our tests on 11 semiconductors with no atom heavier than tellurium, r²SCAN's split-off energies were typically 5% under the measured ones (in Carrier and Wei, arXiv:cond-mat/0403409), while its gaps are usually too narrow, and its spin splittings have had only one test against measurement (Sakano et al., arXiv:1205.3005)."}, "notes": ["The bands, and so the gap, were made self-consistent with spin–orbit coupling, with no atom moved.", "The crystal has an inversion, which with time reversal keeps every level twofold, so no band's spins are split.", "The remaining notes are on the crystal's structure and ground state.", "The gap in r²SCAN is typically 20 to 30% too narrow, by our tests."], "caution": "Some of these results are doubtful; see the notes after them.", "values": {"r²SCAN_gap_without_the_coupling_eV": 4.57, "r²SCAN_gap_with_the_coupling_eV": 4.52, "valence_top_at": "Γ", "conduction_bottom_at": "Γ", "valence_spin_splitting_meV": 0, "valence_spin_splitting_coefficient_α_eV_Å": 0, "conduction_spin_splitting_meV": 0, "conduction_spin_splitting_coefficient_α_eV_Å": 0}, "structure": {"cell": {"a": 7.967, "b": 8.032, "c": 8.041}, "sites": [["Ca", "4c", 0, 0.0071, 0.25], ["Ca", "4c", 0, 0.4819, 0.25], ["Hf", "8d", 0.25, 0.25, 0], ["O", "8e", 0.1864, 0, 0], ["O", "8f", 0, 0.3088, 0.5521], ["O", "8g", 0.1904, 0.2582, 0.25]], "relaxed_in": "r²SCAN", "starting_structure": "a calculated one from the Alexandria database"}, "ground_state": {"method": "r²SCAN", "program": "dft", "energy_above_hull_meV_per_atom": 32, "magnetic_order": "none"}, "notes_on_the_results": {"notes": ["Without the coupling, the valence edge at Γ has three levels within 47 meV. With it, the second pair of levels there lies 12 meV lower than the first, and the third 100 meV lower. The closest fit to one threefold level has a split-off energy of 85 meV. That doesn't count as a value, since without the coupling another level lies only 52 meV beyond them, and may be among those pairs.", "Without the coupling, the conduction edge isn't a threefold level that lies clear of the other bands, so it gets no split-off energy.", "The remaining notes are on the crystal's structure and ground state.", "The crystal lies 32 meV per atom above another structure of this formula, one from the Materials Project in space group Pnma."]}, "run_times": {"this_property": ["r²SCAN+SOC single point with band energies (20 atoms, 32 k-points, with a search for the band edges over many further k-points): 17 s on 16 vCPUs (AMD EPYC)."]}}